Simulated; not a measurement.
{"formula": "HfZrO4", "space_group": "Cmmm", "property": "a dopant's or impurity's charge states, levels and formation energy", "of": {"defect": "La on Zr's site"}, "series": ["Guests on Zr's site in HfZrO4 (Cmmm)", "La on Zr's site in different crystals"], "results": {"r²SCAN": {"method": {"name": "r²SCAN supercell at one k-point, searched from several starting structures in PBEsol, corrected for its size, and set against HSE06's band edges, with the energies of the states that are stable or nearly so from a larger supercell of 144 atoms", "program": "VASP 6.6.1 for the supercells and the alignment of the band edges, and our DFT code for the host's permittivities, gap in HSE06 and competing phases, with our own scripts for the search, the relaxations and the size correction", "known_error": "As it's run here, 23 levels of single acceptors were 0.20 eV from measured ones on average, or 48% of their mean depth, and mostly too deep. It gave no value for 1 more, which may be the harder ones. The tests of the method as it's run here weren't blind: the calculation, and our rules for which values count, were refined after results on those cases had been seen, though nothing was fitted to them. With earlier builds and no larger supercell, a blind test missed our pass mark on 15 acceptors, whose depths were 0.20 eV from measured ones on average (75% of the mean depth), and mostly too large. Localised holes have come out as much as 0.8 eV too deep, which for Zn in Ga₂O₃ was 108% of the measured depth. Formation energies were checked only for 8 interstitial 3d metals in Si, and were 0.43 eV (16%) from measured ones on average, and mostly too low.", "formation_energies": "They are VASP's, all raised by 0.17 eV, which is our DFT code's difference from it on single points at a charge of −1, each with its own elements. That is because VASP's PAW files here are lighter. At a charge of +1 the shifted energy still lies about 0.13 eV above our DFT code's."}, "values": {"host_band_gap_in_HSE06_eV": 5.3, "stable_charges": [1, 0, -1], "transition_levels": [{"charges": "+1/0", "rests_on": "the carrier's orbital in the distorted cell without it, which avoids self-interaction", "above_valence_band_eV": 0.49, "below_conduction_band_eV": 4.81}, {"charges": "0/-1", "rests_on": "the carrier's orbital in the distorted cell without it, which avoids self-interaction", "above_valence_band_eV": 0.57, "below_conduction_band_eV": 4.73, "kind": "hole localised at the defect"}], "formation_energy_with_fermi_level_at_valence_band_top_eV": {"+1": 2.65, "0": 3.14, "-1": 3.7}, "formation_energy_with_fermi_level_in_mid_gap_eV": 1.06, "growth_for_these_energies": {"favours_the_defect": "most", "chemical_potentials_from_elements_at_0_K_eV": {"La": -8.08, "Zr": -9.04}, "in_equilibrium_with": ["the phases into which the crystal would decompose, in its place", "O₂ gas at 1000 K and 1 bar", "solid ZrO₂ from the Materials Project", "solid HfO₂ from the Materials Project", "solid La₂Hf₂O₇ from the Materials Project"]}, "unpaired_electrons": {"+1": 0, "0": 1, "-1": 0}, "capture_of_a_carrier": {"charge_before": 0, "captures": "electron", "zero_phonon_line_eV": 4.73, "relaxation_energy_eV": 1.19, "mean_phonon_energy_meV": 49, "huang_rhys_factor": 24.3, "classical_barrier_to_nonradiative_capture_eV": 2.62, "emission_peak_if_radiative_eV": 3.54, "emission_width_at_300_K_eV": 0.66}, "further_charges_may_be_stable": true}, "bader_charges": {"method": "Bader's partition of r²SCAN's density in our DFT code, on VASP's structures and spins, in units of e. They are usually much smaller than formal charges.", "by_the_cell's_charge": {"+1": {"guest": 2.17, "atom_that_it_replaces": 2.72, "nearest_neighbours": [{"element": "O", "count": 6, "mean_charge": -1.24, "in_the_perfect_crystal": -1.36}]}, "−1": {"guest": 2.16, "atom_that_it_replaces": 2.72, "nearest_neighbours": [{"element": "O", "count": 6, "mean_charge": -1.35, "in_the_perfect_crystal": -1.36}]}}}, "second_code": {"method": "Our DFT code repeated the stable states in r²SCAN as single points on VASP's structures and spins, with its own PAW files and its own energies of the elements. It then searched each for a lower electronic state, with the spin free and the atoms held. The structures, the band edges, any change in a larger supercell and any hydrogen-like estimate are taken from the first calculation, so those aren't checked. For a localised carrier only the closed shell at its structure was repeated, since its energy is taken from that.", "levels_above_valence_band": {"(+1/0)": {"VASP_eV": 0.49, "dft_eV": 0.6, "difference_as_percent_of_the_gap": 2.1}, "(0/−1)": {"VASP_eV": 0.57, "dft_eV": 0.58, "difference_as_percent_of_the_gap": 0.3}}, "formation_energy_from_the_elements_in_mid_gap": {"VASP_eV": 1.85, "dft_eV": 2.02, "difference_as_percent": 9.0}, "search_by_charge": {"+1": "It found no state more than 0.05 eV lower.", "−1": "It found no state more than 0.05 eV lower."}}}, "HSE06": {"method": {"name": "HSE06 supercell at one k-point, with the atoms relaxed from where r²SCAN left them after a search in PBEsol, and corrected for its size, with r²SCAN's changes of energy in a larger supercell of 144 atoms", "program": "Our DFT code, after the semilocal runs in VASP 6.6.1, with our own scripts for the search, the relaxations and the size correction", "known_error": "As it's run here, 22 levels of single acceptors were 0.12 eV from measured ones on average, or 29% of their mean depth. It gave no value for 2 more, which may be the harder ones. The tests of the method as it's run here weren't blind: the calculation, and our rules for which values count, were refined after results on those cases had been seen, though nothing was fitted to them. It usually binds a localised hole less deeply than the study in r²SCAN does."}, "values": {"host_band_gap_eV": 5.36, "stable_charges": [1, -1], "transition_levels": [{"charges": "+1/-1", "above_valence_band_eV": 0.64, "below_conduction_band_eV": 4.72}], "further_charges_may_be_stable": true}}, "DD-RSH-CAM": {"method": {"name": "DD-RSH-CAM supercell at one k-point, with the atoms relaxed from where r²SCAN left them after a search in PBEsol, and corrected for its size, with r²SCAN's changes of energy in a larger supercell of 144 atoms", "program": "Our DFT code, after the semilocal runs in VASP 6.6.1, with our own scripts for the search, the relaxations and the size correction", "known_error": "As it's run here, 20 levels of single acceptors were 0.53 eV from measured ones on average, or 122% of their mean depth, and mostly too deep. We count that as a miss. It gave no value for 4 more, which may be the harder ones. The tests of the method as it's run here weren't blind: the calculation, and our rules for which values count, were refined after results on those cases had been seen, though nothing was fitted to them. Localised holes have come out over 1 eV too deep, which for Li in MgO is over 150% of the measured depth."}, "values": {"host_band_gap_eV": 6.52, "stable_charges": [1, -1], "further_charges_may_be_stable": true, "transition_levels": [{"charges": "+1/-1", "above_valence_band_eV": 1.36, "below_conduction_band_eV": 5.16}]}}}, "formation_energy_from_the_elements_in_mid_gap": {"about": "The guest comes from its element at 0 K, and any atom that it replaces returns to its own, so no compound limits their chemical potentials. The Fermi level is in the middle of HSE06's gap, and each method has its own lowest charge there. The elements have r²SCAN's structures and magnetic orders in each method, but for weak moments and moves worth under 0.05 eV, and any change that r²SCAN found in a larger supercell is added in each. Unless it's noted otherwise, the r²SCAN and rev-vdW-DF2 values are VASP's, shifted by our DFT code's difference from it on single points in r²SCAN. The HSE06 value comes from the same code and supercells as its levels, with no dispersion forces. The rev-vdW-DF2 value comes from single points in VASP on r²SCAN's structures and spins, at each charge within 0.5 eV of the lowest in r²SCAN. HSE06's and rev-vdW-DF2's formation energies haven't been checked against measurements. HSE06's value rests on elemental La and Zr, and a hybrid is poorly suited to a metal with partly filled d bands.", "r²SCAN": {"program": "VASP, shifted towards our DFT code", "charge": -1, "energy_eV": 2.02}, "HSE06": {"program": "our DFT code", "charge": -1, "energy_eV": 1.98, "by_charge_with_fermi_level_at_valence_band_top_eV": {"+1": 3.38, "−1": 4.66}}, "rev-vdW-DF2": {"program": "VASP, shifted towards our DFT code", "charge": -1, "energy_eV": 1.88}, "agreement": {"on_the_sign": "they agree", "spread_eV": 0.14, "spread_as_percent_of_the_mean_size": 7}}, "explaining_quantities": {"about": "These are for the first supercell, and the charges that came out stable, except those whose energy is only an estimate. Each functional relaxes from the last one's structure, and stops once it's predicted to gain under 8 meV more (16 in r²SCAN, after its first step), so distances may be a few hundredths of an Å off its own minimum, or still the last one's. One k-point can split bonds that should be equal, by as much as 6% for a soft centre in a narrow gap, and so a splitting of that size doesn't show a real distortion. A guest's move off its site may be false too. Orbitals are Kohn–Sham ones at the supercell's one k-point, which misses the band edges, and count from that functional's own valence-band top with no correction for the cell's charge, so they aren't transition levels. The nearest atoms needn't all be bonded.", "host_band_edges_on_r²SCAN's_structure_with_the_mean_potentials_aligned": {"r²SCAN": {"valence_band_top_eV": 0.0, "conduction_band_bottom_eV": 4.17}, "HSE06": {"valence_band_top_eV": -0.7, "conduction_band_bottom_eV": 4.59}}, "host_static_permittivity_in_r²SCAN_principal_values": [27.3, 30.3, 32.2], "r²SCAN": {"moments_and_shares": "within VASP's atomic spheres", "nearest_atoms_of_the_replaced_atom_Å": {"O": [2.11, 2.11, 2.11, 2.11, 2.11, 2.11]}, "by_charge": {"+1": {"no_atom_moved_in_this_functional": true, "nearest_atoms_Å": {"O": [2.27, 2.29, 2.31, 2.38, 2.44, 2.62]}, "guest_off_its_site_Å": 0.47, "largest_move_of_a_host_atom_Å": 1.0, "the_cell's_moment_μB": 0, "highest_filled_orbital": {"eV": -0.13, "percent_on_the_guest": 0}, "lowest_empty_orbital": {"eV": 3.22, "percent_on_the_guest": 9}}, "0": {"nearest_atoms_Å": {"O": [2.27, 2.28, 2.42, 2.51]}, "guest_off_its_site_Å": 0.35, "largest_move_of_a_host_atom_Å": 0.38, "percent_of_the_trapped_carrier_on_the_guest": 1}, "-1": {"no_atom_moved_in_this_functional": true, "nearest_atoms_Å": {"O": [2.29, 2.29, 2.31, 2.31, 2.37, 2.38]}, "guest_off_its_site_Å": 0.16, "largest_move_of_a_host_atom_Å": 0.31, "the_cell's_moment_μB": 0, "highest_filled_orbital": {"eV": -0.15, "percent_on_the_guest": 0}, "lowest_empty_orbital": {"eV": 4.35, "percent_on_the_guest": 1}}}}, "HSE06": {"moments_and_shares": "Hirshfeld's and Voronoi's, in our DFT code", "nearest_atoms_of_the_replaced_atom_Å": {"O": [2.1, 2.1, 2.1, 2.1, 2.11, 2.11]}, "by_charge": {"+1": {"nearest_atoms_Å": {"O": [2.28, 2.38, 2.42, 2.66]}, "guest_off_its_site_Å": 0.45, "largest_move_of_a_host_atom_Å": 1.02, "the_cell's_moment_μB": 0, "highest_filled_orbital": {"eV": -0.14, "percent_on_the_guest": 0}, "lowest_empty_orbital": {"eV": 4.97, "percent_on_the_guest": 8}}, "-1": {"nearest_atoms_Å": {"O": [2.31, 2.32, 2.37, 2.37]}, "guest_off_its_site_Å": 0.15, "largest_move_of_a_host_atom_Å": 0.31, "the_cell's_moment_μB": 0, "highest_filled_orbital": {"eV": -0.17, "percent_on_the_guest": 0}, "lowest_empty_orbital": {"eV": 5.49, "percent_on_the_guest": 1}}}}, "DD-RSH-CAM": {"moments_and_shares": "Hirshfeld's and Voronoi's, in our DFT code", "nearest_atoms_of_the_replaced_atom_Å": {"O": [2.09, 2.09, 2.09, 2.09, 2.11, 2.11]}, "by_charge": {"+1": {"nearest_atoms_Å": {"O": [2.28, 2.37, 2.4, 2.69]}, "guest_off_its_site_Å": 0.39, "largest_move_of_a_host_atom_Å": 1.01, "the_cell's_moment_μB": 0, "highest_filled_orbital": {"eV": -0.14, "percent_on_the_guest": 0}, "lowest_empty_orbital": {"eV": 6.27, "percent_on_the_guest": 9}}, "-1": {"nearest_atoms_Å": {"O": [2.31, 2.32, 2.32, 2.37, 2.38]}, "guest_off_its_site_Å": 0.13, "largest_move_of_a_host_atom_Å": 0.31, "the_cell's_moment_μB": 0, "highest_filled_orbital": {"eV": -0.16, "percent_on_the_guest": 0}, "lowest_empty_orbital": {"eV": 6.66, "percent_on_the_guest": 1}}}}}, "structure": {"host": {"relaxed_in": "r²SCAN", "relaxed_by": "our DFT code", "cell": {"a": 6.855, "b": 6.871, "c": 3.238}, "sites": [["Hf", "2a", 0, 0, 0], ["Zr", "2c", 0.5, 0, 0.5], ["O", "4g", 0.3043, 0, 0], ["O", "4j", 0, 0.1935, 0.5]], "starting_structure": "a calculated one from the Materials Project"}, "defect_in_r²SCAN": {"supercell_vectors_Å": [[6.855, -6.871, 0.0], [-6.855, -6.871, 0.0], [0.0, 0.0, -9.715]], "the_16_nearest_atoms_from_the_guest_by_charge_Å": {"+1": [["O", 1.07, 0.0, 2.0], ["O", -0.46, 2.24, 0.11], ["O", -0.46, -2.26, 0.12], ["O", -1.73, -0.02, -1.64], ["O", -1.73, -0.03, 1.72], ["O", 1.41, 0.52, -2.15], ["O", 2.83, -1.37, 0.17], ["O", 2.93, 1.21, 0.1], ["Zr", -0.52, 0.02, -3.28], ["Zr", -0.46, -0.01, 3.3], ["Hf", 3.1, 0.02, 1.8], ["Hf", 3.29, -0.24, -1.4], ["O", -0.41, -2.1, -3.06], ["O", -0.52, 2.13, -3.11], ["Hf", -0.49, 3.48, -1.49], ["Hf", -0.48, -3.51, -1.49]], "0": [["O", 1.17, 0.0, 1.94], ["O", 1.18, 0.0, -1.95], ["O", -0.41, 2.26, -0.01], ["O", -0.41, -2.27, -0.01], ["O", -1.71, 0.0, 1.72], ["O", -1.74, 0.0, -1.8], ["Zr", -0.38, 0.0, 3.23], ["O", 2.99, 1.3, 0.0], ["O", 2.99, -1.3, 0.0], ["Zr", -0.23, 0.0, -3.37], ["Hf", 3.17, 0.0, 1.66], ["Hf", 3.18, 0.0, -1.65], ["O", -0.4, 2.1, -3.2], ["O", -0.4, -2.1, -3.2], ["Hf", -0.37, 3.47, 1.62], ["Hf", -0.37, -3.47, 1.62]], "-1": [["O", -0.17, -2.28, 0.0], ["O", -0.19, 2.28, 0.0], ["O", 1.32, -0.02, -1.9], ["O", 1.32, -0.01, 1.9], ["O", -1.56, 0.0, -1.79], ["O", -1.56, -0.01, 1.79], ["Zr", -0.16, 0.0, -3.28], ["Zr", -0.17, 0.0, 3.28], ["O", 3.2, 1.3, 0.0], ["O", 3.21, -1.32, 0.0], ["Hf", 3.32, -0.01, -1.64], ["Hf", 3.32, -0.01, 1.65], ["O", -3.56, 1.32, 0.0], ["O", -3.57, -1.33, 0.0], ["Hf", -0.16, -3.48, 1.62], ["Hf", -0.17, 3.48, -1.62]]}}}, "notes": {"on all the methods": ["Charges from +1 to −1 were calculated, in a supercell of 72 atoms whose images lie 9.7 Å apart. There, at one mean-value k-point, away from Γ, VASP relaxed 48 defect structures with PBEsol, and then, with r²SCAN, the best at each charge that the defect held. A relaxation stops, often at its first step in the second functional, once it is predicted to gain under 4 meV more in the first or 8 meV in the second (16 after its first step), and that gain is counted. One that runs out of steps may have up to 50 meV left. The size correction (after Kumagai and Oba) uses a static permittivity of 27 to 32 by axis. Of the structures in PBEsol, 16 began from random distortions, at charges of +1 and −1, and eleven of these came to no usable end. Where PBEsol left other forms near the best there, the lowest few were relaxed in r²SCAN too. Next, one in PBEsol began from the best structure of a nearby charge. Last, at +1, 16 in PBEsol began with two of the host's O atoms joined, which led to a lower state at a charge of +1. That stage, with its finds carried to nearby charges, lowered the first supercell's own state by 0.62 eV at +1.", "This La has no valence electron left to give once the defect's charge is −1, so at +1 the further holes are on the host's atoms.", "Only the nearest neighbours are listed, so longer bonds may be left out.", "Every value leaves out spin–orbit coupling, which in r²SCAN hardly changes the host's gap.", "The host was relaxed with its symmetry kept. On a coarser k-mesh that both codes took, VASP's gap with the supercell's PAW files differs from our DFT code's in HSE06 by −0.014 eV (−0.3%), and in DD-RSH-CAM by −0.007 eV (−0.1%).", "DD-RSH-CAM's share of exact exchange comes from the electronic permittivity in r²SCAN, and wasn't made self-consistent. Fitted to the screening in the random-phase approximation on r²SCAN's bands, its inverse range is 1.44 Å⁻¹.", "The search can still miss a lower structure. In 91 settled defects of a random sample, twelve further random starting structures at each charge that they held lowered the least energy at some Fermi level by over 0.1 eV in 11, in r²SCAN's first supercell. The median of those falls was 0.4 eV (17% of the gap), and the largest 1.9 eV. Counting unstable charges too, 27 of 424 states fell by over 0.1 eV. This record's values include no such further random structures.", "To scale any error here, 0.1 eV is 1.9% of this crystal's gap in HSE06. The tests and other runs of ours that the methods' notes cite mostly used earlier builds of the programs."], "on r²SCAN": ["Aligned by the mean electrostatic potential, HSE06's valence-band top lies 0.70 eV below r²SCAN's, and its conduction-band bottom 0.42 eV above r²SCAN's, whose gap is 4.17 eV with the supercell's settings. Unless it is said below, a deep level stays put while those edges move, so its depth changes by that edge's shift.", "With r²SCAN, VASP also relaxed the states that are stable or nearly so in a larger supercell, of 144 atoms whose images lie 13.7 Å apart, and corrected them likewise. That changed their energies by −0.03 eV at +1, −0.14 eV at 0 with the hole trapped and −0.07 eV at −1. The results include those changes, while the structures and the relaxation that follows a capture are the first cell's. Any other charge takes the change of the nearest one that was repeated without a trapped carrier. Counting from the valence-band top, the first cell alone gave (+1/−1) at 0.55 eV. A still larger cell might move (+1/0) by up to as much again, either way.", "At the level (0/−1) the hole is localised on a single O (one with 1 Hf, 1 La and 1 Zr neighbours). Its energy is taken from the orbital that it empties, in the distorted cell with that orbital filled, since r²SCAN would spread it out, and moves with the valence-band top from r²SCAN to HSE06.", "At a charge of −1, it has 6 O at 2.29 to 2.38 Å, where Zr had 6 O at 2.10 Å. At a charge of +1, it has 6 O at 2.27 to 2.62 Å, where Zr had 6 O at 2.10 Å, and lies 0.5 Å off the site, and one O atom has moved 1.0 Å away from the defect's site, and two O have formed a bond of 1.50 Å. At a charge of 0 the defect has the localised hole. 72% of its orbital is on one O. The O's bond to Hf, of 2.01 Å, lengthens by 0.13 Å, its bond to Zr, of 2.04 Å, lengthens by 0.14 Å, and its bond to La, of 2.37 Å, lengthens by 0.13 Å.", "These energies put the crystal 53 meV per atom above its competing phases of other formulas, so it is taken as level with them, which narrows the chemical potentials' range or fixes them.", "At a charge of 0 the defect can capture an electron from the conduction-band bottom, which frees 4.73 eV. The atoms then move, by 3.6 amu^½ Å in mass-weighted distance, and give 1.19 eV to phonons, so the emission peaks at 3.54 eV. Of that relaxation, 0.36 eV is the correction for the cell's size, mostly for the ions' polarisation beyond it. The motion and its forces are only those within the cell. By the forces that set off that motion, the phonons' mean energy is 49 meV, and so the Huang–Rhys factor is 24. That makes the band 0.57 eV wide at half its height in the cold, and 0.66 eV at 300 K. The two states' parabolas cross 2.6 eV up, which is the classical barrier to capture without light. Any error in HSE06's gap passes into these energies. Stiff modes rule the phonons' mean energy, so the Huang–Rhys factor is a lower bound. The electron is taken from its band's edge, though by this method it first traps itself in this crystal, by 0.37 eV, which would lower the zero-phonon line by as much. In our tests of an earlier version of this method in GaN, emission peaks were 0.15 to 0.9 eV too low, or 4 to 26% of its gap.", "Where La has a partly filled d or f shell, its levels are less sure, since r²SCAN misplaces such a shell.", "By this method a hole also traps itself in the perfect crystal, by 0.34 eV, so no more than the rest of its depth binds it to the defect.", "O₂ is taken as no richer than at 1000 K and 1 bar, and all else is at 0 K. With the Fermi level less than 1.59 eV below the conduction-band bottom its energy is below zero, so it would form until it had pushed the Fermi level back. No growth is in equilibrium with so unstable a crystal. ", "By this method, the last hole at a charge of +1 is bound hardly more deeply, if at all, than one that traps itself in the perfect crystal, which gains 0.34 eV with its self-interaction avoided. So it may belong or pass to the host, and that charge may not be stable. The charge 0 is stable by only 0.04 eV, which is within this method's error, so it may not be stable at all. HSE06 often makes so wide a gap too narrow, by a few tenths of an eV or, in the widest, by over 2 eV, so levels may lie further from one edge or both than is given, and one just inside the true gap may be missed. The edges' error also passes into the formation energies of charged states, and of those with a shallow or localised carrier.", "The search didn't go past a charge of +1, at which two O are bonded to each other. Such a state can often take a further hole, so a higher charge may be stable.", "The chemical potentials rest on energies at 0 K in r²SCAN, by our DFT code, of the elements, the host and any competing phases, each relaxed within its symmetry and searched for lower magnetic states in small cells. Those phases were picked from lists of known and predicted crystals by earlier calculations and learned potentials' estimates, so one may have been missed. Unmeasured cells that seem to be only the host with a little of the guest weren't counted."], "on HSE06": ["Our DFT code then relaxed the perfect cell and three of the defect's structures in HSE06, on the same lattice. The perfect cell's atoms moved by up to 0.01 Å, which gained 0.09 eV, and the defect's structures were given the same moves beforehand. The valence-band top and the gap of 5.36 eV are HSE06's by our DFT code for the crystal's own cell, whose atoms were relaxed likewise, but on a k-mesh and with its symmetry kept. That widened the gap by 0.06 eV.", "At each structure's end our DFT code searched for a lower electronic state, with the net spin free. The atoms were held in that search, so it can miss a state that is lower only once they have moved. For the states that count it found none more than 0.03 eV lower.", "With r²SCAN, VASP also relaxed the states that are stable or nearly so in a larger supercell, of 144 atoms whose images lie 13.7 Å apart, and corrected them likewise. That changed their energies by −0.03 eV at +1, −0.14 eV at 0 and −0.07 eV at −1. HSE06 wasn't run in that cell, and its energies at those charges are given the same changes. A still larger cell might move a level by up to as much again, either way. Any other charge takes the change of the nearest one that was repeated without a trapped carrier. Where its own hole is spread and not trapped, that state takes the change of the one without it.", "As the Fermi level rises through the gap, the defect's charge goes from +1 to −1. (+1/−1) lies 0.64 eV above the valence-band top and 4.72 eV below the conduction-band bottom. It takes more than one electron at once (negative U), and there the charge 0 lies 0.29 eV higher.", "Counting from the valence-band top, the study from r²SCAN's energies, in HSE06's gap of 5.30 eV on r²SCAN's structure, has (+1/0) at 0.49 eV; (0/−1) at 0.57 eV. That study's energy at a charge of 0 isn't plain r²SCAN's, whose self-interaction tends to spread a carrier. The trapped hole's energy is taken from its orbital, as calculated in the same structure without that carrier.", "At a charge of −1, it has 6 O at 2.30 to 2.37 Å, where Zr had 6 O at 2.10 Å.", "The defect's own relaxation in HSE06 gained 0.05 eV at +1, 0.01 eV at 0 and 0.01 eV at −1. With self-interaction taken out, the study in r²SCAN traps a hole 0.57 eV from the valence-band top, at a charge of 0. Methods can differ by half an eV or more on such a carrier, even on one structure.", "The following capture's numbers are only for information, and aren't settled, since one of its two states isn't counted as stable. At a charge of 0 the defect can capture an electron from the conduction-band bottom, which frees 5.01 eV. The atoms then move, by 4.1 amu^½ Å in mass-weighted distance, and give 1.40 eV to phonons, so the emission peaks at 3.61 eV. Of that relaxation, 0.36 eV is the correction for the cell's size, mostly for the ions' polarisation beyond it. The motion and its forces are only those within the cell. By the forces that set off that motion, the phonons' mean energy is 48 meV, and so the Huang–Rhys factor is 29. That makes the band 0.61 eV wide at half its height in the cold, and 0.71 eV at 300 K. The two states' parabolas cross 2.3 eV up, which is the classical barrier to capture without light. Any error in HSE06's gap passes into these energies. This capture is at the level (0/−1), 0.35 eV above the valence-band top and 5.01 eV below the conduction-band bottom. That isn't among the levels above, since the state at a charge of 0 misses being stable by 0.29 eV where it comes nearest. In that state, with one unpaired electron and 79% of the atoms' spin on one O, it has 6 O at 2.25 to 2.52 Å, where Zr had 6 O at 2.10 Å, and lies 0.4 Å off the site.", "Where La has a partly filled d or f shell, its levels are less sure, since its starting structures and spins come from semilocal functionals, and a hybrid too can misplace such a shell.", "HSE06 often makes so wide a gap too narrow, by a few tenths of an eV or, in the widest, by over 2 eV, so levels may lie further from one edge or both than is given, and one just inside the true gap may be missed.", "The search didn't go past a charge of +1, at which two O are bonded to each other. Such a state can often take a further hole, so a higher charge may be stable."], "on DD-RSH-CAM": ["Our DFT code then relaxed the perfect cell and three of the defect's structures in DD-RSH-CAM, on the same lattice. The perfect cell's atoms moved by up to 0.02 Å, which gained 0.13 eV, and the defect's structures were given the same moves beforehand. The valence-band top and the gap of 6.52 eV are DD-RSH-CAM's by our DFT code for the crystal's own cell, whose atoms were relaxed likewise, but on a k-mesh and with its symmetry kept. That widened the gap by 0.09 eV. DD-RSH-CAM's share of exact exchange falls from 100% at short range to 22% at long range, which is the inverse of the crystal's electronic permittivity, and is half way between at 0.3 Å. Where a band edge is made of d levels whose shell isn't full, DD-RSH-CAM's gap can be far too wide: by 1 to 3 eV in the monoxides from MnO to NiO (Liu et al., 2020, J. Phys.: Condens. Matter 32, 015502). In our tests it is 0.7 eV too wide in TiO₂, whose shell is empty, and in LiCoO₂, whose cobalt has no moment, it is 6.5 eV where HSE06 gives 4.2.", "At each structure's end our DFT code searched for a lower electronic state, with the net spin free. The atoms were held in that search, so it can miss a state that is lower only once they have moved. For the states that count it found none more than 0.03 eV lower.", "With r²SCAN, VASP also relaxed the states that are stable or nearly so in a larger supercell, of 144 atoms whose images lie 13.7 Å apart, and corrected them likewise. That changed their energies by −0.03 eV at +1, −0.14 eV at 0 and −0.07 eV at −1. DD-RSH-CAM wasn't run in that cell, and its energies at those charges are given the same changes. A still larger cell might move a level by up to as much again, either way. Any other charge takes the change of the nearest one that was repeated without a trapped carrier. Where its own hole is spread and not trapped, that state takes the change of the one without it.", "As the Fermi level rises through the gap, the defect's charge goes from +1 to −1. (+1/−1) lies 1.36 eV above the valence-band top and 5.16 eV below the conduction-band bottom. It takes more than one electron at once, but there the charge 0 lies 0.02 eV higher, so near that a negative U isn't shown.", "Counting from the valence-band top, the study from r²SCAN's energies, in HSE06's gap of 5.3 eV, has (+1/0) at 0.49 eV; (0/−1) at 0.57 eV. That puts (+1/0) 4.81 eV and (0/−1) 4.73 eV below HSE06's conduction-band bottom. That study's energy at a charge of 0 isn't plain r²SCAN's, whose self-interaction tends to spread a carrier. The trapped hole's energy is taken from its orbital, as calculated in the same structure without that carrier.", "At a charge of −1, it has 6 O at 2.30 to 2.38 Å, where Zr had 6 O at 2.09 Å.", "The defect's own relaxation in DD-RSH-CAM gained 0.11 eV at +1, 0.04 eV at 0 and 0.02 eV at −1. With self-interaction taken out, the study in r²SCAN traps a hole 0.57 eV from the valence-band top, at a charge of 0. Methods can differ by half an eV or more on such a carrier, even on one structure.", "The following capture's numbers are only for information, and aren't settled, since one of its two states isn't counted as stable. At a charge of 0 the defect can capture an electron from the conduction-band bottom, which frees 5.19 eV. The atoms then move, by 4.4 amu^½ Å in mass-weighted distance, and give 1.62 eV to phonons, so the emission peaks at 3.57 eV. Of that relaxation, 0.37 eV is the correction for the cell's size, mostly for the ions' polarisation beyond it. The motion and its forces are only those within the cell. By the forces that set off that motion, the phonons' mean energy is 47 meV, and so the Huang–Rhys factor is 34. That makes the band 0.65 eV wide at half its height in the cold, and 0.77 eV at 300 K. The two states' parabolas cross 2.0 eV up, which is the classical barrier to capture without light. Any error in DD-RSH-CAM's gap passes into these energies. This capture is at the level (0/−1), 1.33 eV above the valence-band top and 5.19 eV below the conduction-band bottom. That isn't among the levels above, since the state at a charge of 0 misses being stable by 0.02 eV where it comes nearest. In that state, with one unpaired electron and 86% of the atoms' spin on one O, it has 6 O at 2.25 to 2.53 Å, where Zr had 6 O at 2.09 Å, and lies 0.4 Å off the site.", "Where La has a partly filled d or f shell, its levels are less sure, since its starting structures and spins come from semilocal functionals, and a hybrid too can misplace such a shell."]}, "run_times": ["HSE06 single point, with a search for lower states, in our DFT code, 2 runs (72 atoms): 216 to 493 s each on 8 vCPUs (AMD EPYC).", "HSE06 relaxation, with a search for lower states, in our DFT code, 4 runs (72 atoms): 308 to 1,635 s each on 8 vCPUs (AMD EPYC, Intel Xeon).", "HSE06 band edges of the host in our DFT code (6 atoms): 9 s on 16 vCPUs (AMD EPYC).", "HSE06 relaxation of the host's own cell in our DFT code (6 atoms): 38 s on 8 vCPUs (Intel Xeon).", "HSE06 band edges of the host in our DFT code (6 atoms): 15 s on 8 vCPUs (AMD EPYC).", "DD-RSH-CAM single point, with a search for lower states, in our DFT code, 2 runs (72 atoms): 588 to 762 s each on 8 vCPUs (AMD EPYC, Intel Xeon).", "DD-RSH-CAM relaxation, with a search for lower states, in our DFT code, 4 runs (72 atoms): 475 to 2,373 s each on 8 vCPUs (AMD EPYC, Intel Xeon).", "DD-RSH-CAM band edges of the host in our DFT code (6 atoms): 15 s on 16 vCPUs (AMD EPYC).", "DD-RSH-CAM relaxation of the host's own cell in our DFT code (6 atoms): 37 s on 8 vCPUs (AMD EPYC).", "DD-RSH-CAM band edges of the host in our DFT code (6 atoms): 45 s on 8 vCPUs (Intel Xeon).", "HSE06 single point of a reference in our DFT code, 2 runs (2 to 4 atoms): 41 to 67 s each on 8 vCPUs (AMD EPYC).", "r²SCAN single point, with a search for lower states, in our DFT code, 4 runs (72 atoms): 44 to 56 s each on 8 vCPUs (AMD EPYC).", "r²SCAN single point of a reference in our DFT code, 2 runs (2 to 4 atoms): 5 to 8 s each on 8 vCPUs (AMD EPYC)."]}